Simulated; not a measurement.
{"formula": "ZnMnSn2O6", "space_group": "R3", "property": "magnetic ordering temperature, exchange couplings and magnons", "method": {"name": "r²SCAN+U (U = 1.7 eV on Mn) fit to collinear orders' energies, with a classical Monte Carlo", "program": "The DFT code and UppASD 6.0.2", "known_error": "On oxides and fluorides with a U it was mostly too low, and came within a quarter of the measured ordering temperature for 7 of 9 in our first test but only 1 of 11 in a second, where it gave 0.1 to 2 times the measured one, and it was far too high for a ferromagnetic iodide."}, "notes": ["These values belong to the calculated collinear order, which may well not be the real one, and another order would have others.", "The couplings are from the energies of collinear orders, with the relaxed crystal held. 14 runs were made, in cells of up to 40 atoms. The k-meshes have 24 to 49 points.", "The model leaves out anisotropy, which can hold a collinear order against a small gain.", "The Curie–Weiss temperature is much rougher than an ordering temperature, and can have the wrong sign where couplings compete.", "A coupling's neighbours are the number of such pairs that an atom of its first site has, on average.", "With the same couplings, quantum spins S would have mean-field and Curie–Weiss temperatures (S + 1)/S times as large as these classical ones.", "With a U the couplings and magnons may still be too strong. Classical spins order too low, which can hide that in the temperature.", "The values leave out spin–orbit coupling.", "The remaining notes are on the crystal's structure and ground state.", "In our tests on oxides of divalent Mn or Ni, the gap in r²SCAN with a U was mostly too narrow, by up to 1.8 eV.", "r²SCAN+U can choose the wrong magnetic order, or give one to a crystal that really has none."], "caution": "Some of these results are doubtful; see the notes after them.", "values": {"neel_temperature_K": null, "mean_field_temperature_K": null, "curie_weiss_temperature_K": -7.5, "model_keeps_the_order": false, "magnon_bandwidth_meV": null, "mean_spins_with_what_they_induce_μB": {"Mn": 5.0}, "chief_couplings": [{"pair": "Mn–Mn", "distance_Å": 5.34, "neighbours": 6, "spins": "67% opposed", "J_meV": -0.09}, {"pair": "Mn–Mn", "distance_Å": 5.67, "neighbours": 6, "spins": "67% opposed", "J_meV": -0.22}, {"pair": "Mn–Mn", "distance_Å": 7.79, "neighbours": 6, "spins": "parallel", "J_meV": 0.01}, {"pair": "Mn–Mn", "distance_Å": 9.25, "neighbours": 6, "spins": "67% opposed", "J_meV": -0.03}]}, "structure": {"cell": {"a": 5.34, "c": 14.278}, "sites": [["Zn", "3a", 0, 0, 0], ["Mn", "3a", 0, 0, 0.2718], ["Sn", "3a", 0, 0, 0.4848], ["Sn", "3a", 0, 0, 0.786], ["O", "9b", 0.0058, 0.6978, 0.3885], ["O", "9b", 0.0453, 0.3595, 0.5493]], "relaxed_in": "r²SCAN+U (U = 1.7 eV on Mn)", "starting_structure": "a calculated one, made by putting other elements into a structure from the Materials Project or the Crystallography Open Database and relaxing it with the learned potential PET-OMat"}, "ground_state": {"method": "r²SCAN+U", "program": "dft", "energy_above_hull_meV_per_atom": 33, "magnetic_order": "antiferromagnetic"}, "notes_on_the_results": {"notes": ["They are fitted to E = −Σ J e·e over pairs of unit vectors, so a positive J favours parallel spins. There are 4 couplings, out to 9.2 Å, which take in those of longer bonds. The fit misses the energies by 0.00 meV per spin, where those energies span 1.4 meV per spin.", "All of one atom's couplings add up to: Mn +0.74 meV. In such a sum each counts as positive where it favours this order. In the model, parallel spins lie 1.3 meV per spin above this order, with the structure held.", "Cooled in UppASD, the model ends in a spiral or canted state, 0.06 meV per spin below this order. That gain is 14.5% of the cooled state's energy. In that state the Mn–Mn pairs at 5.34 Å that are opposed in this order have a mean cosine of −0.32, and the Mn–Mn pairs at 5.67 Å that are parallel in this order have a mean cosine of −0.14.", "In a classical Monte Carlo (UppASD) the cooled state orders at 1.5 K, against 3.3 K in mean field. Since that state isn't the collinear order that was calculated, neither of its temperatures is given as a value."]}, "run_times": {"this_property": ["r²SCAN+U single point, 12 runs (spin-polarised): from 11 s (20 atoms, 36 k-points) to 30 s (40 atoms, 24 k-points) on 16 vCPUs (AMD EPYC), summing to 4.2 min.", "r²SCAN+U single point, 2 runs (20 atoms, 49 k-points, spin-polarised): 16 to 27 s each on 4 vCPUs (AMD EPYC).", "UppASD, classical Heisenberg Monte Carlo temperature scan with the model's ground state (2 spins and 24 couplings per cell, supercells of some thousands of spins): 51 s on 16 vCPUs (AMD EPYC).", "Together these used 84 vCPU-minutes."]}}